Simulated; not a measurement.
{"material": "amorphous Al₄₆Ba₃₈Hf₁₆ oxide", "nominal_atomic_percent": {"Al": 19.25, "Ba": 15.9, "Hf": 6.69, "O": 58.16}, "how_its_cells_were_made": "The learned potential PET-MAD-S 1.6 cooled 6 melts of about 104 atoms (starting temperature 3600 to 4300 K) at 79 to 94 K/ps, with its pressure corrected to DFT's, to 45% of their starting temperature, and then to 300 K in a few ps. VASP, in r²SCAN+rVV10 without spin, then relaxed each glass's atoms and volume at 0 K. Springs kept the hot anions from pairing. So fast a quench leaves more disorder than a real glass has, and the composition may really crystallise or unmix.", "cell": "Number 2 of 6. One cell's values scatter about the glass's.", "atoms_in_the_cell": {"Al": 20, "Ba": 17, "Hf": 7, "O": 61}, "structure": {"method": "A learned potential's quench, last relaxed in r²SCAN+rVV10 by our DFT code.", "cubic_cell_side_angstrom": 11.862, "positions_angstrom": {"Al": [[5.0, 1.11, 2.77], [6.26, 10.3, 4.5], [4.4, 4.03, 3.86], [5.91, 0.97, 10.25], [10.5, 7.9, 2.81], [11.22, 11.03, 6.57], [7.28, 3.68, 10.58], [6.16, 3.54, 1.58], [4.3, 7.98, 9.13], [4.4, 3.68, 10.92], [10.94, 3.51, 10.75], [4.2, 3.94, 7.02], [2.8, 5.59, 9.22], [9.71, 3.51, 4.78], [9.55, 10.69, 4.05], [9.33, 4.83, 8.04], [1.82, 0.34, 2.31], [10.42, 5.13, 1.86], [1.81, 8.74, 2.64], [11.48, 1.26, 4.36]], "Ba": [[4.41, 7.3, 5.42], [7.3, 10.1, 1.67], [4.76, 6.45, 1.11], [0.41, 2.93, 7.35], [3.8, 10.47, 0.41], [6.75, 1.63, 5.89], [1.21, 9.83, 8.97], [11.18, 10.52, 1.07], [9.13, 11.66, 9.72], [8.99, 2.15, 1.87], [7.77, 6.15, 4.24], [1.24, 6.55, 0.2], [2.06, 3.24, 1.3], [8.56, 8.72, 6.98], [9.05, 6.77, 11.06], [1.12, 5.24, 4.37], [2.92, 11.67, 5.26]], "Hf": [[0.57, 1.01, 10.76], [0.28, 8.57, 5.45], [6.23, 5.49, 8.31], [6.54, 9.32, 10.45], [11.63, 6.43, 8.58], [3.18, 1.06, 8.93], [5.05, 10.46, 7.88]], "O": [[10.41, 0.21, 3.33], [10.7, 4.42, 9.15], [6.29, 8.59, 4.09], [5.75, 4.46, 10.18], [9.68, 6.76, 1.78], [2.84, 7.28, 9.74], [5.95, 7.32, 9.51], [3.46, 0.86, 1.96], [3.91, 4.62, 5.45], [1.91, 8.18, 4.34], [11.39, 3.01, 4.6], [9.54, 4.46, 3.25], [4.5, 9.6, 9.81], [10.83, 7.35, 4.45], [0.77, 3.11, 10.95], [0.41, 7.63, 7.13], [7.43, 4.05, 0.45], [8.01, 4.68, 9.21], [3.18, 11.31, 7.77], [6.27, 11.31, 11.13], [4.41, 1.98, 10.46], [3.17, 4.89, 2.94], [0.27, 5.13, 2.1], [8.55, 2.29, 4.46], [11.51, 11.12, 10.62], [4.64, 2.26, 4.08], [5.35, 0.5, 8.63], [2.47, 0.08, 10.6], [1.12, 1.14, 8.77], [6.39, 1.83, 1.93], [2.9, 8.09, 1.47], [6.96, 9.98, 8.51], [10.25, 4.47, 0.21], [4.64, 3.73, 0.78], [10.4, 1.84, 10.73], [10.52, 9.94, 5.3], [5.88, 8.62, 0.36], [5.93, 3.76, 7.26], [1.83, 10.48, 2.54], [7.92, 10.9, 4.61], [11.56, 7.38, 10.23], [6.86, 6.49, 6.73], [1.34, 5.22, 8.35], [8.42, 9.32, 11.1], [11.28, 0.79, 6.04], [9.68, 6.56, 8.06], [0.19, 8.3, 2.07], [9.54, 9.4, 2.81], [9.52, 4.21, 6.42], [0.79, 0.8, 0.97], [10.39, 10.44, 7.94], [5.46, 11.33, 3.27], [0.95, 10.28, 6.33], [3.04, 4.74, 10.73], [5.95, 4.59, 3.05], [3.18, 2.63, 7.57], [1.26, 1.1, 3.76], [4.25, 8.57, 7.48], [5.43, 10.79, 5.95], [7.32, 1.97, 10.28], [4.13, 5.45, 8.06]]}}, "density": {"method": "The volume that VASP's r²SCAN+rVV10 gave after the learned potential's quench.", "known_error": "It was 4% from the measured density (root mean square) in 45 oxide glasses and dense films.", "g_per_cm3": 5.07}, "thermal_conductivity": {"method": "Calculated by the harmonic theory of Allen and Feldman, in r²SCAN+rVV10 without spin, by our plane-wave PAW DFT code. That relaxed the cell's atoms again at its volume, to 0.003 eV/Å, and found its force constants by perturbation theory, at 500 eV and Γ. They were interpolated to 4×4×4 wavevectors, with the long-ranged forces of the Born charges. A mode's diffusivity sums its couplings to the others by the heat flux, and we gave that sum's delta function a Gaussian's standard deviation of 1 meV, which is four spacings of the lower half of the modes. The modes have Bose–Einstein statistics, and the structure is frozen at every temperature. Anharmonicity, the long free paths of sound waves, any electrons' heat and a film's interfaces are left out.", "known_error": "It usually reads low, and it failed its check on films. For about 55 bulk oxide glasses at room temperature, it gave a median 0.8 of the measured value, and 0.65 to 1.1 for eight in ten. About a quarter of those were measured as diffusivities, which we multiplied by our own heat capacities. For 19 oxide and nitride films the median was 0.8 too, but that range was 0.5 to 1.6, and it predicted the changes between one laboratory's films no better than assuming none. In–Zn and In–Ga–Zn oxides read 0.45 to 0.75, and no oxide of Hf or Zr could be checked. Other temperatures are nearly unchecked, and the cold values can be much lower still, as Si₃N₄'s was at 100 K.", "at_300_k_w_per_m_k": 0.583, "along_x_y_and_z_at_300_k_w_per_m_k": [0.518, 0.597, 0.635], "by_temperature_w_per_m_k": {"100 K": 0.32, "150 K": 0.423, "200 K": 0.495, "250 K": 0.547, "300 K": 0.583, "400 K": 0.63, "500 K": 0.657, "600 K": 0.673}}, "dielectric_response": {"method": "Perturbation theory in r²SCAN+rVV10 by our DFT code, on a shifted 2×2×2 mesh, with the ions' part from the harmonic modes at Γ. One soft mode can dominate that part in a cell.", "known_error": "These weren't themselves checked against measurements. In 356 oxide cells both constants were a median 2% above those of a method in VASP, whose static constant erred by about 25% against measured oxides. That one was 1.6 to 1.8 times too high for five of nine films with much La or Zr, and only 0.4 to 0.6 of the four highest measured constants, those of Nb₂O₅, SrTa₂O₆, LaLuO₃ and a bismuth borate.", "electronic_dielectric_constant": 3.17, "static_dielectric_constant": 12.4, "mean_born_charges_e": {"Al": 2.55, "Ba": 2.66, "Hf": 4.3, "O": -2.07}}, "run_times": ["r²SCAN+rVV10 relaxation, perturbation theory with a field and Allen–Feldman sums in our DFT code (105 atoms): 835 s on 16 vCPUs (AMD EPYC)."]}